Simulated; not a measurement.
{"series": "insertion in a surface bond, as the site's atoms change (reaction: SiHCl(g) + H* → SiH₂Cl*; crystal: Si; face: (001)-2×1; cover of the other sites: H)", "what_changes": "the site's atoms", "about": "These values are gathered from the members' own records, and the series may have further members that aren't given here. A pair of members is compared in the methods that have both. The methods disagree on it if two put it in opposite orders, each by more than any stated margin, and it's otherwise too close to tell if one is within that margin. Signs are counted likewise. A percentage is null where the mean size is within the margin. Agreement between methods doesn't show that they're right.", "quantities": [{"quantity": "the barrier from the lowest earlier minimum on the surface to the saddle, in eV", "methods_and_checks": ["Plane-wave PAW DFT on slabs in the DFT code, with no zero-point terms. A learned potential proposed the structures, r²SCAN+rVV10 converged them, and any other method is a single point on those. This sort of step hasn't been checked against measurements. Where 17 of our saddles' energies from the gas were set against experiments, mostly for small molecules on silicon and metals, r²SCAN+rVV10 was off by 0.38 eV on average (70% of their mean size), and too low in 16. On the same structures the error was 0.30 eV (55%) in rev-vdW-DF2, 0.28 eV (51%) in RPBE. RPBE has no dispersion term, so can put a state that dispersion binds, as it does a large adsorbed molecule, far too high. The methods' agreement is therefore also counted without it. A value “on a cluster” is a hybrid's on the slab, corrected to the named method on a cluster that is cut from it, and so isn't independent of that hybrid's."], "members": [{"member": "at a surface Ge atom next to Ge", "note": "Its own record lists a doubt.", "r²SCAN+rVV10": 0.15, "CCSD(T) on a cluster": 0.25, "HSE06-D3(BJ)": 0.23, "rev-vdW-DF2": 0.17, "RPBE": 0.13, "ωB97M-V": 0.38}, {"member": "at a surface Ge atom next to Si", "note": "Its value was withheld."}, {"member": "at a surface Si atom", "r²SCAN+rVV10": 0.13, "CCSD(T) on a cluster": 0.24, "HSE06-D3(BJ)": 0.29, "rev-vdW-DF2": 0.19, "RPBE": 0.0, "ωB97M-V": 0.31}], "agreement": {"margin": 0.03, "all methods but CCSD(T) on a cluster and RPBE": {"on_each_member's_sign": {"agree": 2, "disagree": 0}, "on_each_pair's_order": {"agree": 0, "disagree": 1}}, "all methods": {"on_each_member's_sign": {"agree": 1, "disagree": 0, "too_close_to_tell": 1}, "on_each_pair's_order": {"agree": 0, "disagree": 1}}, "HSE06-D3(BJ) against r²SCAN+rVV10": {"on_each_member's_sign": {"agree": 2, "disagree": 0}, "on_each_pair's_order": {"agree": 0, "disagree": 0, "too_close_to_tell": 1}, "mean_difference": 0.12, "mean_absolute_difference_as_percent_of_the_mean_size": 85.7, "mean_absolute_difference_in_changes_between_members_as_percent_of_their_mean_size": null}, "rev-vdW-DF2 against r²SCAN+rVV10": {"on_each_member's_sign": {"agree": 2, "disagree": 0}, "on_each_pair's_order": {"agree": 0, "disagree": 0, "too_close_to_tell": 1}, "mean_difference": 0.04, "mean_absolute_difference_as_percent_of_the_mean_size": 28.6, "mean_absolute_difference_in_changes_between_members_as_percent_of_their_mean_size": null}, "ωB97M-V against r²SCAN+rVV10": {"on_each_member's_sign": {"agree": 2, "disagree": 0}, "on_each_pair's_order": {"agree": 0, "disagree": 0, "too_close_to_tell": 1}, "mean_difference": 0.205, "mean_absolute_difference_as_percent_of_the_mean_size": 146.4, "mean_absolute_difference_in_changes_between_members_as_percent_of_their_mean_size": null}, "CCSD(T) on a cluster against r²SCAN+rVV10": {"on_each_member's_sign": {"agree": 2, "disagree": 0}, "on_each_pair's_order": {"agree": 0, "disagree": 0, "too_close_to_tell": 1}, "mean_difference": 0.105, "mean_absolute_difference_as_percent_of_the_mean_size": 75.0, "mean_absolute_difference_in_changes_between_members_as_percent_of_their_mean_size": null}, "RPBE against r²SCAN+rVV10": {"on_each_member's_sign": {"agree": 1, "disagree": 0, "too_close_to_tell": 1}, "on_each_pair's_order": {"agree": 0, "disagree": 0, "too_close_to_tell": 1}, "mean_difference": -0.075, "mean_absolute_difference_as_percent_of_the_mean_size": 53.6, "mean_absolute_difference_in_changes_between_members_as_percent_of_their_mean_size": null}}}, {"quantity": "the largest rise on the whole way from the reactants to the products, any desorption included, in eV", "methods_and_checks": ["Plane-wave PAW DFT on slabs in the DFT code, with no zero-point terms. A learned potential proposed the structures, r²SCAN+rVV10 converged them, and any other method is a single point on those. This sort of step hasn't been checked against measurements. Where 17 of our saddles' energies from the gas were set against experiments, mostly for small molecules on silicon and metals, r²SCAN+rVV10 was off by 0.38 eV on average (70% of their mean size), and too low in 16. On the same structures the error was 0.30 eV (55%) in rev-vdW-DF2, 0.28 eV (51%) in RPBE. RPBE has no dispersion term, so can put a state that dispersion binds, as it does a large adsorbed molecule, far too high. The methods' agreement is therefore also counted without it. A value “on a cluster” is a hybrid's on the slab, corrected to the named method on a cluster that is cut from it, and so isn't independent of that hybrid's."], "members": [{"member": "at a surface Ge atom next to Ge", "note": "Its own record lists a doubt.", "r²SCAN+rVV10": 0.15, "CCSD(T) on a cluster": 0.25, "HSE06-D3(BJ)": 0.23, "rev-vdW-DF2": 0.17, "RPBE": 0.13, "ωB97M-V": 0.38}, {"member": "at a surface Ge atom next to Si", "note": "Its value was withheld."}, {"member": "at a surface Si atom", "r²SCAN+rVV10": 0.13, "CCSD(T) on a cluster": 0.24, "HSE06-D3(BJ)": 0.29, "rev-vdW-DF2": 0.19, "RPBE": 0.0, "ωB97M-V": 0.31}], "agreement": {"margin": 0.03, "all methods but CCSD(T) on a cluster and RPBE": {"on_each_member's_sign": {"agree": 2, "disagree": 0}, "on_each_pair's_order": {"agree": 0, "disagree": 1}}, "all methods": {"on_each_member's_sign": {"agree": 1, "disagree": 0, "too_close_to_tell": 1}, "on_each_pair's_order": {"agree": 0, "disagree": 1}}, "HSE06-D3(BJ) against r²SCAN+rVV10": {"on_each_member's_sign": {"agree": 2, "disagree": 0}, "on_each_pair's_order": {"agree": 0, "disagree": 0, "too_close_to_tell": 1}, "mean_difference": 0.12, "mean_absolute_difference_as_percent_of_the_mean_size": 85.7, "mean_absolute_difference_in_changes_between_members_as_percent_of_their_mean_size": null}, "rev-vdW-DF2 against r²SCAN+rVV10": {"on_each_member's_sign": {"agree": 2, "disagree": 0}, "on_each_pair's_order": {"agree": 0, "disagree": 0, "too_close_to_tell": 1}, "mean_difference": 0.04, "mean_absolute_difference_as_percent_of_the_mean_size": 28.6, "mean_absolute_difference_in_changes_between_members_as_percent_of_their_mean_size": null}, "ωB97M-V against r²SCAN+rVV10": {"on_each_member's_sign": {"agree": 2, "disagree": 0}, "on_each_pair's_order": {"agree": 0, "disagree": 0, "too_close_to_tell": 1}, "mean_difference": 0.205, "mean_absolute_difference_as_percent_of_the_mean_size": 146.4, "mean_absolute_difference_in_changes_between_members_as_percent_of_their_mean_size": null}, "CCSD(T) on a cluster against r²SCAN+rVV10": {"on_each_member's_sign": {"agree": 2, "disagree": 0}, "on_each_pair's_order": {"agree": 0, "disagree": 0, "too_close_to_tell": 1}, "mean_difference": 0.105, "mean_absolute_difference_as_percent_of_the_mean_size": 75.0, "mean_absolute_difference_in_changes_between_members_as_percent_of_their_mean_size": null}, "RPBE against r²SCAN+rVV10": {"on_each_member's_sign": {"agree": 1, "disagree": 0, "too_close_to_tell": 1}, "on_each_pair's_order": {"agree": 0, "disagree": 0, "too_close_to_tell": 1}, "mean_difference": -0.075, "mean_absolute_difference_as_percent_of_the_mean_size": 53.6, "mean_absolute_difference_in_changes_between_members_as_percent_of_their_mean_size": null}}}, {"quantity": "the saddle's energy from the gas, in eV", "methods_and_checks": ["Plane-wave PAW DFT on slabs in the DFT code, with no zero-point terms. A learned potential proposed the structures, r²SCAN+rVV10 converged them, and any other method is a single point on those. This sort of step hasn't been checked against measurements. Where 17 of our saddles' energies from the gas were set against experiments, mostly for small molecules on silicon and metals, r²SCAN+rVV10 was off by 0.38 eV on average (70% of their mean size), and too low in 16. On the same structures the error was 0.30 eV (55%) in rev-vdW-DF2, 0.28 eV (51%) in RPBE. RPBE has no dispersion term, so can put a state that dispersion binds, as it does a large adsorbed molecule, far too high. The methods' agreement is therefore also counted without it. A value “on a cluster” is a hybrid's on the slab, corrected to the named method on a cluster that is cut from it, and so isn't independent of that hybrid's."], "members": [{"member": "at a surface Ge atom next to Ge", "note": "Its own record lists a doubt.", "r²SCAN+rVV10": -0.8, "CCSD(T) on a cluster": -0.45, "HSE06-D3(BJ)": -0.8, "rev-vdW-DF2": -0.71, "RPBE": -0.14, "ωB97M-V": -0.33}, {"member": "at a surface Ge atom next to Si", "note": "Its value was withheld."}, {"member": "at a surface Si atom", "r²SCAN+rVV10": -0.79, "CCSD(T) on a cluster": -0.45, "HSE06-D3(BJ)": -0.86, "rev-vdW-DF2": -0.62, "RPBE": -0.11, "ωB97M-V": -0.41}], "agreement": {"margin": 0.03, "all methods but CCSD(T) on a cluster and RPBE": {"on_each_member's_sign": {"agree": 2, "disagree": 0}, "on_each_pair's_order": {"agree": 0, "disagree": 1}}, "all methods": {"on_each_member's_sign": {"agree": 2, "disagree": 0}, "on_each_pair's_order": {"agree": 0, "disagree": 1}}, "HSE06-D3(BJ) against r²SCAN+rVV10": {"on_each_member's_sign": {"agree": 2, "disagree": 0}, "on_each_pair's_order": {"agree": 0, "disagree": 0, "too_close_to_tell": 1}, "mean_difference": -0.035, "mean_absolute_difference_as_percent_of_the_mean_size": 4.4, "mean_absolute_difference_in_changes_between_members_as_percent_of_their_mean_size": null}, "rev-vdW-DF2 against r²SCAN+rVV10": {"on_each_member's_sign": {"agree": 2, "disagree": 0}, "on_each_pair's_order": {"agree": 0, "disagree": 0, "too_close_to_tell": 1}, "mean_difference": 0.13, "mean_absolute_difference_as_percent_of_the_mean_size": 16.4, "mean_absolute_difference_in_changes_between_members_as_percent_of_their_mean_size": null}, "ωB97M-V against r²SCAN+rVV10": {"on_each_member's_sign": {"agree": 2, "disagree": 0}, "on_each_pair's_order": {"agree": 0, "disagree": 0, "too_close_to_tell": 1}, "mean_difference": 0.425, "mean_absolute_difference_as_percent_of_the_mean_size": 53.5, "mean_absolute_difference_in_changes_between_members_as_percent_of_their_mean_size": null}, "CCSD(T) on a cluster against r²SCAN+rVV10": {"on_each_member's_sign": {"agree": 2, "disagree": 0}, "on_each_pair's_order": {"agree": 0, "disagree": 0, "too_close_to_tell": 1}, "mean_difference": 0.345, "mean_absolute_difference_as_percent_of_the_mean_size": 43.4, "mean_absolute_difference_in_changes_between_members_as_percent_of_their_mean_size": null}, "RPBE against r²SCAN+rVV10": {"on_each_member's_sign": {"agree": 2, "disagree": 0}, "on_each_pair's_order": {"agree": 0, "disagree": 0, "too_close_to_tell": 1}, "mean_difference": 0.67, "mean_absolute_difference_as_percent_of_the_mean_size": 84.3, "mean_absolute_difference_in_changes_between_members_as_percent_of_their_mean_size": null}}}, {"quantity": "the adsorption energy, in eV", "methods_and_checks": ["Plane-wave PAW DFT on slabs in the DFT code, with no zero-point terms. A learned potential proposed the structures, r²SCAN+rVV10 converged them, and any other method is a single point on those. This sort of step hasn't been checked against measurements. Where 17 of our saddles' energies from the gas were set against experiments, mostly for small molecules on silicon and metals, r²SCAN+rVV10 was off by 0.38 eV on average (70% of their mean size), and too low in 16. On the same structures the error was 0.30 eV (55%) in rev-vdW-DF2, 0.28 eV (51%) in RPBE. RPBE has no dispersion term, so can put a state that dispersion binds, as it does a large adsorbed molecule, far too high. The methods' agreement is therefore also counted without it. A value “on a cluster” is a hybrid's on the slab, corrected to the named method on a cluster that is cut from it, and so isn't independent of that hybrid's."], "members": [{"member": "at a surface Ge atom next to Ge", "note": "Its own record lists a doubt.", "r²SCAN+rVV10": -0.95, "CCSD(T) on a cluster": -0.7, "HSE06-D3(BJ)": -1.04, "rev-vdW-DF2": -0.87, "RPBE": -0.27, "ωB97M-V": -0.71}, {"member": "at a surface Ge atom next to Si", "note": "Its own record lists a doubt.", "r²SCAN+rVV10": -0.96, "CCSD(T) on a cluster": -0.76, "HSE06-D3(BJ)": -1.08, "rev-vdW-DF2": -0.88, "RPBE": -0.18, "ωB97M-V": -0.77}, {"member": "at a surface Si atom", "r²SCAN+rVV10": -0.92, "CCSD(T) on a cluster": -0.68, "HSE06-D3(BJ)": -1.14, "rev-vdW-DF2": -0.81, "RPBE": -0.11, "ωB97M-V": -0.72}], "agreement": {"margin": 0.03, "all methods but CCSD(T) on a cluster and RPBE": {"on_each_member's_sign": {"agree": 3, "disagree": 0}, "on_each_pair's_order": {"agree": 0, "disagree": 2, "too_close_to_tell": 1}}, "all methods": {"on_each_member's_sign": {"agree": 3, "disagree": 0}, "on_each_pair's_order": {"agree": 0, "disagree": 3}}, "HSE06-D3(BJ) against r²SCAN+rVV10": {"on_each_member's_sign": {"agree": 3, "disagree": 0}, "on_each_pair's_order": {"agree": 0, "disagree": 1, "too_close_to_tell": 2}, "mean_difference": -0.143, "mean_absolute_difference_as_percent_of_the_mean_size": 15.2, "mean_absolute_difference_in_changes_between_members_as_percent_of_their_mean_size": null}, "rev-vdW-DF2 against r²SCAN+rVV10": {"on_each_member's_sign": {"agree": 3, "disagree": 0}, "on_each_pair's_order": {"agree": 1, "disagree": 0, "too_close_to_tell": 2}, "mean_difference": 0.09, "mean_absolute_difference_as_percent_of_the_mean_size": 9.5, "mean_absolute_difference_in_changes_between_members_as_percent_of_their_mean_size": null}, "ωB97M-V against r²SCAN+rVV10": {"on_each_member's_sign": {"agree": 3, "disagree": 0}, "on_each_pair's_order": {"agree": 1, "disagree": 0, "too_close_to_tell": 2}, "mean_difference": 0.21, "mean_absolute_difference_as_percent_of_the_mean_size": 22.3, "mean_absolute_difference_in_changes_between_members_as_percent_of_their_mean_size": null}, "CCSD(T) on a cluster against r²SCAN+rVV10": {"on_each_member's_sign": {"agree": 3, "disagree": 0}, "on_each_pair's_order": {"agree": 1, "disagree": 0, "too_close_to_tell": 2}, "mean_difference": 0.23, "mean_absolute_difference_as_percent_of_the_mean_size": 24.4, "mean_absolute_difference_in_changes_between_members_as_percent_of_their_mean_size": null}, "RPBE against r²SCAN+rVV10": {"on_each_member's_sign": {"agree": 3, "disagree": 0}, "on_each_pair's_order": {"agree": 1, "disagree": 0, "too_close_to_tell": 2}, "mean_difference": 0.757, "mean_absolute_difference_as_percent_of_the_mean_size": 80.2, "mean_absolute_difference_in_changes_between_members_as_percent_of_their_mean_size": null}}}, {"quantity": "the reaction energy, in eV", "methods_and_checks": ["Plane-wave PAW DFT on slabs in the DFT code, with no zero-point terms. A learned potential proposed the structures, r²SCAN+rVV10 converged them, and any other method is a single point on those. This sort of step hasn't been checked against measurements. Where 17 of our saddles' energies from the gas were set against experiments, mostly for small molecules on silicon and metals, r²SCAN+rVV10 was off by 0.38 eV on average (70% of their mean size), and too low in 16. On the same structures the error was 0.30 eV (55%) in rev-vdW-DF2, 0.28 eV (51%) in RPBE. RPBE has no dispersion term, so can put a state that dispersion binds, as it does a large adsorbed molecule, far too high. The methods' agreement is therefore also counted without it. A value “on a cluster” is a hybrid's on the slab, corrected to the named method on a cluster that is cut from it, and so isn't independent of that hybrid's."], "members": [{"member": "at a surface Ge atom next to Ge", "note": "Its own record lists a doubt.", "r²SCAN+rVV10": -2.68, "CCSD(T) on a cluster": -2.52, "HSE06-D3(BJ)": -2.75, "rev-vdW-DF2": -2.39, "RPBE": -1.93, "ωB97M-V": -2.43}, {"member": "at a surface Ge atom next to Si", "note": "Its own record lists a doubt.", "r²SCAN+rVV10": -2.68, "CCSD(T) on a cluster": -2.52, "HSE06-D3(BJ)": -2.75, "rev-vdW-DF2": -2.4, "RPBE": -1.92, "ωB97M-V": -2.43}, {"member": "at a surface Si atom", "r²SCAN+rVV10": -2.52, "CCSD(T) on a cluster": -2.33, "HSE06-D3(BJ)": -2.61, "rev-vdW-DF2": -2.25, "RPBE": -1.86, "ωB97M-V": -2.24}], "agreement": {"margin": 0.03, "all methods but CCSD(T) on a cluster and RPBE": {"on_each_member's_sign": {"agree": 3, "disagree": 0}, "on_each_pair's_order": {"agree": 2, "disagree": 0, "too_close_to_tell": 1}}, "all methods": {"on_each_member's_sign": {"agree": 3, "disagree": 0}, "on_each_pair's_order": {"agree": 2, "disagree": 0, "too_close_to_tell": 1}}, "HSE06-D3(BJ) against r²SCAN+rVV10": {"on_each_member's_sign": {"agree": 3, "disagree": 0}, "on_each_pair's_order": {"agree": 2, "disagree": 0, "too_close_to_tell": 1}, "mean_difference": -0.0767, "mean_absolute_difference_as_percent_of_the_mean_size": 2.9, "mean_absolute_difference_in_changes_between_members_as_percent_of_their_mean_size": 12.5}, "rev-vdW-DF2 against r²SCAN+rVV10": {"on_each_member's_sign": {"agree": 3, "disagree": 0}, "on_each_pair's_order": {"agree": 2, "disagree": 0, "too_close_to_tell": 1}, "mean_difference": 0.28, "mean_absolute_difference_as_percent_of_the_mean_size": 10.7, "mean_absolute_difference_in_changes_between_members_as_percent_of_their_mean_size": 12.5}, "ωB97M-V against r²SCAN+rVV10": {"on_each_member's_sign": {"agree": 3, "disagree": 0}, "on_each_pair's_order": {"agree": 2, "disagree": 0, "too_close_to_tell": 1}, "mean_difference": 0.26, "mean_absolute_difference_as_percent_of_the_mean_size": 9.9, "mean_absolute_difference_in_changes_between_members_as_percent_of_their_mean_size": 18.7}, "CCSD(T) on a cluster against r²SCAN+rVV10": {"on_each_member's_sign": {"agree": 3, "disagree": 0}, "on_each_pair's_order": {"agree": 2, "disagree": 0, "too_close_to_tell": 1}, "mean_difference": 0.17, "mean_absolute_difference_as_percent_of_the_mean_size": 6.5, "mean_absolute_difference_in_changes_between_members_as_percent_of_their_mean_size": 18.7}, "RPBE against r²SCAN+rVV10": {"on_each_member's_sign": {"agree": 3, "disagree": 0}, "on_each_pair's_order": {"agree": 2, "disagree": 0, "too_close_to_tell": 1}, "mean_difference": 0.723, "mean_absolute_difference_as_percent_of_the_mean_size": 27.5, "mean_absolute_difference_in_changes_between_members_as_percent_of_their_mean_size": 62.5}}}]}